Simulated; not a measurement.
{"formula": "NiTiO3", "space_group": "R-3", "property": "the optical frequencies, with the atoms that move in each", "method": {"name": "lattice dynamics at Γ, starting from the crystal as relaxed in PBE+U (U = 6.2 eV on Ni)", "program": "our DFT code", "run_in": "PBE+U", "as_run": ["Our DFT code calculated the vibrations at Γ by perturbation theory in PBE+U, for the relaxed crystal, in its magnetic order."], "in_general": "The harmonic frequencies at the zone centre of the primitive cell are calculated in the ground state's own method and magnetic order, for a metal or an insulator. They leave out the longitudinal shift, anharmonicity and the rest of the zone, so they can't show that a crystal is stable. Against 15 or more crystals' measurements, r²SCAN's and HSE06's highest frequency was typically 2 or 3% off, more if soft. Our DFT code gives the force constants, or VASP the forces on displaced atoms, from which our own scripts take them. The scripts impose the crystal's symmetry and the acoustic sum rule, and find the modes."}, "notes": ["Our DFT code calculated the vibrations at Γ by perturbation theory in PBE+U, for the relaxed crystal, in its magnetic order."], "values": {"lowest_optical_vibration_at_Γ_in_cm⁻¹": 177, "highest_vibration_at_Γ_without_the_longitudinal_shift_in_cm⁻¹": 686}, "structure": {"cell": {"a": 5.087, "c": 14.028}, "sites": [["Ni", "6c", 0, 0, 0.1495], ["Ti", "6c", 0, 0, 0.3568], ["O", "18f", 0.0186, 0.702, 0.2539]], "relaxed_in": "PBE+U (U = 6.2 eV on Ni)", "starting_structure": "a measured one from the Crystallography Open Database"}, "notes_on_the_results": {"notes": ["Optical vibrations at Γ in cm⁻¹, each with the element that has the largest share of its kinetic energy: 177 (82% Ni), 210 (×2, 92% Ni), 218 (×2, 47% Ni), 234 (81% Ti), 263 (54% Ni), 273 (×2, 96% O), 276 (×2, 79% O), 310 (×2, 48% O), 358 (58% O), 369 (99% O), 403 (×2, 94% O), 441 (×2, 71% O), 444 (99% O), 465 (73% O), 513 (×2, 86% O), 588 (×2, 84% O), 665 (95% O), 686 (98% O). In a polar crystal these are the transverse frequencies.", "Each element's frequency in cm⁻¹, if one of its atoms moved in every primitive cell, all in step, with the other atoms held, as a root mean square over sites and directions: Ni 207, Ti 328 and O 438. The root mean square of all the frequencies at Γ, with the three acoustic ones as zero, is 381 cm⁻¹."]}, "run_times": {"this_calculation": ["Our DFT code, PBE+U DFPT Γ-point phonons with their ground state (10 atoms, 98 k-points, spin-polarised): 6.1 min on 16 vCPUs (Intel Xeon)."]}}